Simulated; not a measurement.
{"formula": "BaMgF4", "space_group": "Cmc2_1", "property": "the elastic constants, and the bulk, shear and Young's moduli", "method": {"name": "small strains, starting from the crystal as relaxed in LAK", "program": "VASP 6.6.1", "run_in": "LAK", "as_run": ["VASP strained the relaxed crystal, in LAK."], "by_quantity": ["bulk modulus: LAK, Hill's mean"], "in_general": "The cell is strained slightly along each independent direction, its atoms are relaxed, and the elastic constants are read from the stresses, in the ground state's own method and magnetic order. The moduli are Hill's means for a dense polycrystal at 0 K. They say how a perfect crystal gives at first, and nothing of when it yields or breaks. Our DFT code, VASP or ABINIT gives the forces and stresses, and our own scripts fit the constants to them. Outside our DFT code they also relax the atoms, and they correct VASP's stress for its cutoff."}, "notes": ["VASP strained the relaxed crystal, in LAK."], "values": {"bulk_modulus_in_GPa": 62, "shear_modulus_in_GPa": 35, "Young's_modulus_in_GPa": 89}, "structure": {"cell": {"a": 4.135, "b": 14.4, "c": 5.835}, "sites": [["Ba", "4a", 0, 0.1462, 0], ["Mg", "4a", 0, 0.4135, 0.0317], ["F", "4a", 0, 0.078, 0.5384], ["F", "4a", 0, 0.3048, 0.2324], ["F", "4a", 0, 0.3303, 0.7725], ["F", "4a", 0, 0.4779, 0.3349]], "relaxed_in": "LAK", "starting_structure": "a measured one from the Crystallography Open Database"}, "notes_on_the_results": {"notes": ["Elastic constants in GPa (atoms relaxed under strains of about 1%, x along a and y in the plane of a and b): C₁₁ = 143, C₁₂ = 35.3, C₁₃ = 68.7, C₂₂ = 86.3, C₂₃ = 25.7, C₃₃ = 103, C₄₄ = 27.9, C₅₅ = 57.5, C₆₆ = 33.3.", "A polycrystal, by Hill's mean: bulk modulus 62.2 GPa, shear modulus 35.5 GPa, Young's modulus 89.4 GPa, Poisson's ratio 0.26."]}, "run_times": {"this_calculation": ["The learned potential PET-OMat, finite-difference Hessian to precondition DFT's relaxation, 7 runs (12 atoms): 11 to 14 s each on 4 vCPUs (AMD EPYC), summing to 92 s.", "VASP, LAK relaxation in a fixed cell for the elastic constants, 7 runs (12 atoms, 135 k-points): from 3.2 min (3 steps) to 8.6 min (4 steps) on 16 vCPUs, summing to 43 min.", "Together these used 12 vCPU-hours."]}}